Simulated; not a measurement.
{"formula": "Fe3Si", "space_group": "R-3m", "property": "relaxed structure and ground state", "method": {"name": "r²SCAN0", "program": "dft", "in_general": "The crystal is relaxed with density functional theory in a plane-wave PAW code, using r²SCAN0, a hybrid of r²SCAN with a quarter of exact exchange, with spin. DFT starts from a learned potential's guess (PET-MAD or PET-OMat) where that lies near the starting structure, and from the starting structure too where the guess goes far. A few collinear magnetic orders are tried wherever a moment survives, and the relaxation keeps the starting symmetry unless such an order lowers it. All this is at 0 K, for perfectly ordered crystals, without zero-point energy, spin–orbit coupling, a Hubbard U or long-range dispersion forces. Here r²SCAN relaxes each crystal first and searches its magnetic orders. r²SCAN0 then relaxes it again on a coarser k-mesh, and its energy is corrected to the usual mesh by the change that r²SCAN shows between the two. In HSE06, where we tested it, that leaves an error of about 2 meV per atom in an insulator, and up to 20 in a metal. Where both functionals give a crystal no moments and a gap of over 0.15 eV, and r²SCAN shows that the coarser mesh displaces its structure, that is corrected in the same way.", "caveats": ["In a magnetic alloy or element, r²SCAN0 has several states of the d orbitals, and one of lower symmetry may lie below this one. In our tests in HSE06 one did in four of eight such metals, by 0.04 to 0.21 eV per atom. Opposed spins can themselves lower the symmetry and reach such a state, so the difference between the two orders may be off by as much."]}, "notes": ["In a magnetic alloy or element, r²SCAN0 has several states of the d orbitals, and one of lower symmetry may lie below this one. In our tests in HSE06 one did in four of eight such metals, by 0.04 to 0.21 eV per atom. Opposed spins can themselves lower the symmetry and reach such a state, so the difference between the two orders may be off by as much.", "r²SCAN0 began from r²SCAN's result, and ran on a coarser k-mesh. Its energy is corrected to the usual mesh by the change that r²SCAN shows between the two, which in a metal leaves it uncertain by 5 to 20 meV per atom."], "structure": {"cell": {"a": 4.018, "c": 10.633}, "sites": [["Fe", "3a", 0, 0, 0], ["Fe", "6c", 0, 0, 0.2496], ["Si", "3b", 0, 0, 0.5]], "relaxed_in": "r²SCAN0", "starting_structure": "a measured one from the Crystallography Open Database", "before_relaxation": {"space_group": "Fm-3m", "cell": {"a": 5.662}, "sites": [["Fe", "4a", 0, 0, 0], ["Fe", "8c", 0.25, 0.25, 0.25], ["Si", "4b", 0.5, 0.5, 0.5]]}}, "values": {"volume_Å3_per_atom": 12.39, "density_g_per_cm3": 6.56, "formation_energy_eV_per_atom": -0.124, "band_gap_eV": 0.0, "magnetic_order": "antiferromagnetic", "net_spin_moment_μB_per_formula_unit": 0.0, "largest_atomic_spin_moment_μB": 3.09}, "measured": ["Measured at an unlisted temperature, in space group Fm-3m: a = 5.662 Å (Buschow et al., Journal of Magnetism and Magnetic Materials, 1983; COD 9015475). The relaxed volume is 9.2% larger. The relaxed crystal is less symmetric than the measured one: its cell's shape differs by strains of up to 5.2%."], "notes_on_the_results": {"notes": ["Relaxed Fe₃Si: space group R-3m, 4 atoms in the primitive cell, 12.39 Å³ per atom, 6.56 g/cm³", "The crystal began in space group Fm-3m with 4 atoms in the primitive cell, and lost some of that symmetry.", "Neighbours: Fe1 has 8 Fe (6 at 2.48 and 2 at 2.65 Å) and 6 Si at 2.92 Å. Fe2 has 4 Si (3 at 2.48 and 1 at 2.66 Å) and 10 Fe at 2.48 to 2.92 Å. Si has 14 Fe (6 at 2.48, 2 at 2.66 and 6 at 2.92 Å).", "Formation energy: −0.124 eV per atom, from ferromagnetic bcc Fe (space group Im-3m) and Si (space group Fd-3m).", "Magnetism: antiferromagnetic, with no net moment. Spins are parallel out to 2.48 Å, and opposed in all of the Fe1–Fe2 pairs at 2.65 Å and in half of the Fe2–Fe2 pairs at 2.92 Å. The moments within atomic spheres, whose radii are about 0.4 of each atom's shortest bond and so grow with it, are Fe1 ±3.09, Fe2 ±2.86 μB. r²SCAN searched the magnetic orders from 14 collinear starts, and its best with opposed spins was then relaxed in r²SCAN0, as were parallel spins. In r²SCAN0 it lies 81 meV per Fe below them, give or take 27 on these k-meshes. In r²SCAN itself, the best order with opposed spins lies 80 meV per Fe above parallel spins.", "r²SCAN had relaxed the crystal to 11.10 Å³ per atom.", "Band gap (r²SCAN0): none, so it is a metal."]}, "run_times": {"this_calculation": ["r²SCAN single point, 22 runs: from 2 s (4 atoms, 9×9×9 k-mesh, light settings) to 42 s (16 atoms, 490 k-points, spin-polarised) on 4 vCPUs, summing to 3.5 min.", "r²SCAN relaxation, 4 runs (spin-polarised): from 10 s (8 atoms, 500 k-points, 6 steps) to 76 s (8 atoms, 400 k-points, 7 steps) on 4 vCPUs, summing to 2.1 min.", "r²SCAN relaxation (16 atoms, 210 k-points, spin-polarised, 9 steps): 27 s on 16 vCPUs (AMD EPYC).", "r²SCAN single point (4 atoms, 9×9×9 k-mesh, spin-polarised, light settings): 39 s on 4 vCPUs (Intel Xeon 6975P-C).", "r²SCAN0 single point, 4 runs (spin-polarised): from 2.0 min (4 atoms, 8×8×8 k-mesh) to 14 min (8 atoms, 256 k-points) on 16 vCPUs (AMD EPYC), summing to 21 min.", "r²SCAN0 relaxation, 3 runs (spin-polarised): from 3.5 min (8 atoms, 108 k-points, 4 steps) to 22 min (8 atoms, 256 k-points, 8 steps) on 16 vCPUs, summing to 36 min.", "Together these used 16 vCPU-hours."]}}